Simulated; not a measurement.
{"formula": "Gd2ZnTiO6", "space_group": "P2_1/c", "property": "Mössbauer parameters", "of": {"nucleus": "155Gd"}, "method": {"name": "r²SCAN", "program": "dft", "known_error": "In our tests its isomer shifts missed 17 measured ones by 0.02 mm/s on average, of a range of 0.7."}, "notes": ["The parameters are for atoms at rest. Velocities are for the γ ray of 86.5 keV. The coupling is eQVzz, for the ground level's tabulated quadrupole moment Q of +1270 mb (Stone, IAEA, INDC(NDS)-0833, 2021).", "The isomer shift is against a source in SmPd₃, from the density at the nucleus by a straight line that is fitted to the measured shifts of 17 sites. Thirteen of those sites are in closely related silicides, and none is in an oxide. In our tests on three metals, Vzz was 0.4 to 1.6 times the measured one.", "Spin–orbit coupling is left out, which can move the gradients at and beside Gd. In our tests it moved some heavy elements' by next to nothing, and Bi's in Bi₂Se₃ by over half.", "The gradients are those of the magnetic state, whose order, uneven filling of the orbitals or slight distortion can give a site a gradient or an asymmetry that the structure's symmetry forbids.", "The remaining notes are on the crystal's structure and ground state.", "In a wide-gap oxide of Ti, V, Nb, Ta, Mo or W, the gap in r²SCAN is typically 0 to 15% below the measured edge of absorption, by our tests.", "r²SCAN can choose the wrong magnetic order, or give one to a crystal that really has none."], "structure": {"cell": {"a": 5.356, "b": 5.66, "c": 9.328, "beta": 124.57}, "sites": [["Gd", "4e", 0.2311, 0.0666, 0.7484], ["Zn", "2a", 0, 0, 0], ["Ti", "2d", 0.5, 0, 0.5], ["O", "4e", 0.1508, 0.1862, 0.4472], ["O", "4e", 0.2581, 0.7074, 0.4414], ["O", "4e", 0.3662, 0.0382, 0.2576]], "relaxed_in": "r²SCAN", "starting_structure": "a calculated one from the Materials Project"}, "values": {"sites": {"Gd": {"isomer_shift_mm_per_s": 0.54, "quadrupole_coupling_mm_per_s": -6.47, "Vzz_1e21_V_per_m2": -14.7, "asymmetry": 0.36, "Vzz_axis": "at 73° to its shortest bond (to O)"}}}, "ground_state": {"method": "r²SCAN", "program": "dft", "energy_above_hull_meV_per_atom": 18, "magnetic_order": "antiferromagnetic"}, "notes_on_the_results": {"notes": ["No hyperfine field is given, since in our tests at Eu and Gd its contact part was 3 to 8 times the whole measured field."]}, "run_times": {"this_property": ["r²SCAN single point with electric field gradients (20 atoms, 168 k-points, spin-polarised): 60 s on 16 vCPUs (AMD EPYC)."]}}